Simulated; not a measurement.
{"material": "amorphous Ba₀.₅P₀.₅O₁.₅N₀.₁₇ on GaN", "family": "amorphous insulators on GaN and silicon carbide", "design": {"channel": "GaN", "host": "Ba", "guest": "P", "share": 0.5, "nitrogen": 0.1}, "what": "one periodic stack of amorphous Ba₀.₅P₀.₅O₁.₅N₀.₁₇ and GaN(0001), with two interfaces", "formula": "Ba20Ga120H18N128O67P20", "method": "Quenched from the melt with the learned potential PET-MAD, and partly relaxed in r²SCAN with the channel's inner planes held. The barriers use this stack's line-up, HSE06 edges for the channel, and dielectric-dependent PBE0 edges for the vibrating glass. The channel is two mirrored halves, whose backs are capped with hydrogen and face each other across a gap.", "check_against_measurements": {"summary": "Barriers for holes were compared with 18 photoemission values from three groups, mostly of simple oxides on GaN. A change of insulator within one group's values was 0.63 eV off, against 1.03 eV for predicting no change, but among the metal oxides alone it was hardly better than predicting no change. Barriers for electrons failed the same check (1.6 eV off, no better than no change), and oxynitrides, the interface's own dipole and the other properties are unchecked.", "properties": {"barrier for holes": {"bar": "missed, with an error in a change of 0.63 eV, where 0.5 was allowed and predicting no change gives 1.03", "least_change_taken_as_resolved": "0.65 eV"}}, "failed": {"barrier for electrons": "an error in a change of 1.63 eV, against a bar of 0.50 and 1.60 for predicting no change"}}, "known_limit": "Against 12 measured cases on GaN and SiC, ten of this method's conduction edges were within about 0.8 eV, as often high as low. MgO's was about 3 eV too low, and that of an oxide of Al and Ti 1.5 eV too high. So a change in the barrier for electrons between insulators was no better than predicting none.", "caveats": ["By our own rule, a cell is partly crystallised if its cations' strongest Bragg peak is over half a perfect crystal's. Glassy ones have 0.15 to 0.4 of it, and some lie between.", "The hybrid's gaps of these glasses can miss those of real films by about 2 eV either way. Silica's is 9.9 eV against a measured 8.9 (Afanas'ev and Stesmans, 2000), and MgO's barriers on GaN are 2.3 eV for holes and 0.1 for electrons, against a measured 1.2 and 2.8 (Supardan and colleagues, 2019)."], "quench_ps": 13.8, "partly_crystallised": false, "strongest_bragg_peak_of_the_cations": 0.219, "barriers_ev": {"electrons": 2.926, "holes": 0.884}, "r2scan_gap_at_one_k_point_ev": 1.003, "largest_force_left_ev_angstrom": 0.104, "structure_from_learned_potential": {"lattice_angstrom": [[9.567, 5.524, 0.0], [-9.567, 5.524, 0.0], [0.0, 0.0, 50.073]], "sites_fractional": [["Ga", 0.9864, 0.4899, 0.5642], ["Ga", 0.1677, 0.8319, 0.5595], ["Ga", 0.0039, 0.0, 0.5602], ["Ga", 0.173, 0.3358, 0.5587], ["Ga", 0.3302, 0.6688, 0.5592], ["Ga", 0.3407, 0.1749, 0.5628], ["Ga", 0.5033, 0.5012, 0.5596], ["Ga", 0.6688, 0.838, 0.5585], ["Ga", 0.504, 0.9994, 0.5604], ["Ga", 0.6866, 0.3357, 0.56], ["Ga", 0.8387, 0.6727, 0.5584], ["Ga", 0.8313, 0.179, 0.5621], ["N", 0.1603, 0.6615, 0.5475], ["N", 0.3367, 0.0034, 0.5499], ["N", 0.1706, 0.1669, 0.5478], ["N", 0.3382, 0.505, 0.5472], ["N", 0.4991, 0.8326, 0.547], ["N", 0.5126, 0.3372, 0.5486], ["N", 0.6689, 0.67, 0.5483], ["N", 0.8384, 0.0048, 0.5481], ["N", 0.663, 0.161, 0.546], ["N", 0.8381, 0.5104, 0.5464], ["N", 0.0047, 0.837, 0.5463], ["N", 0.0061, 0.335, 0.5485], ["Ga", 0.1645, 0.6649, 0.5089], ["Ga", 0.3342, 0.0011, 0.5094], ["Ga", 0.1671, 0.1662, 0.5087], ["Ga", 0.3338, 0.501, 0.5081], ["Ga", 0.4995, 0.8334, 0.5081], ["Ga", 0.5021, 0.3332, 0.5092], ["Ga", 0.6669, 0.6668, 0.5084], ["Ga", 0.8349, 0.0017, 0.509], ["Ga", 0.6665, 0.1658, 0.5079], ["Ga", 0.8347, 0.5011, 0.5082], ["Ga", 0.0008, 0.834, 0.5079], ["Ga", 0.0003, 0.3339, 0.5092], ["N", 0.0, 0.5, 0.4957], ["N", 0.1667, 0.8333, 0.4957], ["N", 0.0, 0.0, 0.4957], ["N", 0.1667, 0.3333, 0.4957], ["N", 0.3333, 0.6667, 0.4957], ["N", 0.3333, 0.1667, 0.4957], ["N", 0.5, 0.5, 0.4957], ["N", 0.6667, 0.8333, 0.4957], ["N", 0.5, 0.0, 0.4957], ["N", 0.6667, 0.3333, 0.4957], ["N", 0.8333, 0.6667, 0.4957], ["N", 0.8333, 0.1667, 0.4957], ["Ga", 0.0, 0.5, 0.4566], ["Ga", 0.1667, 0.8333, 0.4566], ["Ga", 0.0, 0.0, 0.4566], ["Ga", 0.1667, 0.3333, 0.4566], ["Ga", 0.3333, 0.6667, 0.4566], ["Ga", 0.3333, 0.1667, 0.4566], ["Ga", 0.5, 0.5, 0.4566], ["Ga", 0.6667, 0.8333, 0.4566], ["Ga", 0.5, 0.0, 0.4566], ["Ga", 0.6667, 0.3333, 0.4566], ["Ga", 0.8333, 0.6667, 0.4566], ["Ga", 0.8333, 0.1667, 0.4566], ["N", 0.1667, 0.6667, 0.4438], ["N", 0.3333, 1.0, 0.4438], ["N", 0.1667, 0.1667, 0.4438], ["N", 0.3333, 0.5, 0.4438], ["N", 0.5, 0.8333, 0.4438], ["N", 0.5, 0.3333, 0.4438], ["N", 0.6667, 0.6667, 0.4438], ["N", 0.8333, 1.0, 0.4438], ["N", 0.6667, 0.1667, 0.4438], ["N", 0.8333, 0.5, 0.4438], ["N", 0.0, 0.8333, 0.4438], ["N", 1.0, 0.3333, 0.4438], ["Ga", 0.1667, 0.6667, 0.4047], ["Ga", 0.3333, 1.0, 0.4047], ["Ga", 0.1667, 0.1667, 0.4047], ["Ga", 0.3333, 0.5, 0.4047], ["Ga", 0.5, 0.8333, 0.4047], ["Ga", 0.5, 0.3333, 0.4047], ["Ga", 0.6667, 0.6667, 0.4047], ["Ga", 0.8333, 1.0, 0.4047], ["Ga", 0.6667, 0.1667, 0.4047], ["Ga", 0.8333, 0.5, 0.4047], ["Ga", 0.0, 0.8333, 0.4047], ["Ga", 1.0, 0.3333, 0.4047], ["N", 0.0, 0.5, 0.3919], ["N", 0.1667, 0.8333, 0.3919], ["N", 0.0, 0.0, 0.3919], ["N", 0.1667, 0.3333, 0.3919], ["N", 0.3333, 0.6667, 0.3919], ["N", 0.3333, 0.1667, 0.3919], ["N", 0.5, 0.5, 0.3919], ["N", 0.6667, 0.8333, 0.3919], ["N", 0.5, 0.0, 0.3919], ["N", 0.6667, 0.3333, 0.3919], ["N", 0.8333, 0.6667, 0.3919], ["N", 0.8333, 0.1667, 0.3919], ["Ga", 0.0, 0.5, 0.3529], ["Ga", 0.1667, 0.8333, 0.3529], ["Ga", 0.0, 0.0, 0.3529], ["Ga", 0.1667, 0.3333, 0.3529], ["Ga", 0.3333, 0.6667, 0.3529], ["Ga", 0.3333, 0.1667, 0.3529], ["Ga", 0.5, 0.5, 0.3529], ["Ga", 0.6667, 0.8333, 0.3529], ["Ga", 0.5, 0.0, 0.3529], ["Ga", 0.6667, 0.3333, 0.3529], ["Ga", 0.8333, 0.6667, 0.3529], ["Ga", 0.8333, 0.1667, 0.3529], ["N", 0.1667, 0.6667, 0.3401], ["N", 0.3333, 1.0, 0.3401], ["N", 0.1667, 0.1667, 0.3401], ["N", 0.3333, 0.5, 0.3401], ["N", 0.5, 0.8333, 0.3401], ["N", 0.5, 0.3333, 0.3401], ["N", 0.6667, 0.6667, 0.3401], ["N", 0.8333, 1.0, 0.3401], ["N", 0.6667, 0.1667, 0.3401], ["N", 0.8333, 0.5, 0.3401], ["N", 0.0, 0.8333, 0.3401], ["N", 1.0, 0.3333, 0.3401], ["H", 0.3333, 1.0, 0.3197], ["H", 0.1667, 0.1667, 0.3197], ["H", 0.3333, 0.5, 0.3197], ["H", 0.5, 0.8333, 0.3197], ["H", 0.6667, 0.6667, 0.3197], ["H", 0.6667, 0.1667, 0.3197], ["H", 0.8333, 0.5, 0.3197], ["H", 0.0, 0.8333, 0.3197], ["H", 1.0, 0.3333, 0.3197], ["Ga", 0.9974, 0.4984, 0.0005], ["Ga", 0.1655, 0.837, 0.9996], ["Ga", 0.0026, 0.0015, 0.0007], ["Ga", 0.1648, 0.3336, 0.0021], ["Ga", 0.3363, 0.6647, 1.0], ["Ga", 0.3296, 0.1675, 0.0026], ["Ga", 0.502, 0.5014, 0.0013], ["Ga", 0.6642, 0.829, 0.0006], ["Ga", 0.4919, 0.9946, 0.9985], ["Ga", 0.6722, 0.334, 0.0011], ["Ga", 0.8333, 0.6706, 0.9972], ["Ga", 0.8319, 0.1667, 0.9984], ["N", 0.1682, 0.6676, 0.0106], ["N", 0.3323, 0.0017, 0.013], ["N", 0.1643, 0.1673, 0.0147], ["N", 0.3332, 0.4983, 0.0135], ["N", 0.4991, 0.8336, 0.0125], ["N", 0.5026, 0.3337, 0.0119], ["N", 0.6672, 0.6666, 0.0135], ["N", 0.8319, 0.9988, 0.0111], ["N", 0.6609, 0.1604, 0.0121], ["N", 0.8344, 0.5043, 0.0129], ["N", 0.0007, 0.8354, 0.0127], ["N", 0.998, 0.3326, 0.0133], ["Ga", 0.1669, 0.6668, 0.0512], ["Ga", 0.3336, 0.9997, 0.052], ["Ga", 0.1659, 0.1665, 0.053], ["Ga", 0.3335, 0.4999, 0.0523], ["Ga", 0.5001, 0.8338, 0.0517], ["Ga", 0.501, 0.3339, 0.052], ["Ga", 0.6679, 0.667, 0.052], ["Ga", 0.8332, 0.0002, 0.0513], ["Ga", 0.6657, 0.1651, 0.0514], ["Ga", 0.8337, 0.5016, 0.0517], ["Ga", 0.9998, 0.8331, 0.0516], ["Ga", 0.9993, 0.333, 0.052], ["N", 0.0, 0.5, 0.0646], ["N", 0.1667, 0.8333, 0.0646], ["N", 0.0, 0.0, 0.0646], ["N", 0.1667, 0.3333, 0.0646], ["N", 0.3333, 0.6667, 0.0646], ["N", 0.3333, 0.1667, 0.0646], ["N", 0.5, 0.5, 0.0646], ["N", 0.6667, 0.8333, 0.0646], ["N", 0.5, 0.0, 0.0646], ["N", 0.6667, 0.3333, 0.0646], ["N", 0.8333, 0.6667, 0.0646], ["N", 0.8333, 0.1667, 0.0646], ["Ga", 0.0, 0.5, 0.1037], ["Ga", 0.1667, 0.8333, 0.1037], ["Ga", 0.0, 0.0, 0.1037], ["Ga", 0.1667, 0.3333, 0.1037], ["Ga", 0.3333, 0.6667, 0.1037], ["Ga", 0.3333, 0.1667, 0.1037], ["Ga", 0.5, 0.5, 0.1037], ["Ga", 0.6667, 0.8333, 0.1037], ["Ga", 0.5, 0.0, 0.1037], ["Ga", 0.6667, 0.3333, 0.1037], ["Ga", 0.8333, 0.6667, 0.1037], ["Ga", 0.8333, 0.1667, 0.1037], ["N", 0.1667, 0.6667, 0.1165], ["N", 0.3333, 1.0, 0.1165], ["N", 0.1667, 0.1667, 0.1165], ["N", 0.3333, 0.5, 0.1165], ["N", 0.5, 0.8333, 0.1165], ["N", 0.5, 0.3333, 0.1165], ["N", 0.6667, 0.6667, 0.1165], ["N", 0.8333, 1.0, 0.1165], ["N", 0.6667, 0.1667, 0.1165], ["N", 0.8333, 0.5, 0.1165], ["N", 0.0, 0.8333, 0.1165], ["N", 1.0, 0.3333, 0.1165], ["Ga", 0.1667, 0.6667, 0.1556], ["Ga", 0.3333, 1.0, 0.1556], ["Ga", 0.1667, 0.1667, 0.1556], ["Ga", 0.3333, 0.5, 0.1556], ["Ga", 0.5, 0.8333, 0.1556], ["Ga", 0.5, 0.3333, 0.1556], ["Ga", 0.6667, 0.6667, 0.1556], ["Ga", 0.8333, 1.0, 0.1556], ["Ga", 0.6667, 0.1667, 0.1556], ["Ga", 0.8333, 0.5, 0.1556], ["Ga", 0.0, 0.8333, 0.1556], ["Ga", 1.0, 0.3333, 0.1556], ["N", 0.0, 0.5, 0.1684], ["N", 0.1667, 0.8333, 0.1684], ["N", 0.0, 0.0, 0.1684], ["N", 0.1667, 0.3333, 0.1684], ["N", 0.3333, 0.6667, 0.1684], ["N", 0.3333, 0.1667, 0.1684], ["N", 0.5, 0.5, 0.1684], ["N", 0.6667, 0.8333, 0.1684], ["N", 0.5, 0.0, 0.1684], ["N", 0.6667, 0.3333, 0.1684], ["N", 0.8333, 0.6667, 0.1684], ["N", 0.8333, 0.1667, 0.1684], ["Ga", 0.0, 0.5, 0.2075], ["Ga", 0.1667, 0.8333, 0.2075], ["Ga", 0.0, 0.0, 0.2075], ["Ga", 0.1667, 0.3333, 0.2075], ["Ga", 0.3333, 0.6667, 0.2075], ["Ga", 0.3333, 0.1667, 0.2075], ["Ga", 0.5, 0.5, 0.2075], ["Ga", 0.6667, 0.8333, 0.2075], ["Ga", 0.5, 0.0, 0.2075], ["Ga", 0.6667, 0.3333, 0.2075], ["Ga", 0.8333, 0.6667, 0.2075], ["Ga", 0.8333, 0.1667, 0.2075], ["N", 0.1667, 0.6667, 0.2203], ["N", 0.3333, 1.0, 0.2203], ["N", 0.1667, 0.1667, 0.2203], ["N", 0.3333, 0.5, 0.2203], ["N", 0.5, 0.8333, 0.2203], ["N", 0.5, 0.3333, 0.2203], ["N", 0.6667, 0.6667, 0.2203], ["N", 0.8333, 1.0, 0.2203], ["N", 0.6667, 0.1667, 0.2203], ["N", 0.8333, 0.5, 0.2203], ["N", 0.0, 0.8333, 0.2203], ["N", 1.0, 0.3333, 0.2203], ["H", 0.3333, 1.0, 0.2406], ["H", 0.1667, 0.1667, 0.2406], ["H", 0.3333, 0.5, 0.2406], ["H", 0.5, 0.8333, 0.2406], ["H", 0.6667, 0.6667, 0.2406], ["H", 0.6667, 0.1667, 0.2406], ["H", 0.8333, 0.5, 0.2406], ["H", 0.0, 0.8333, 0.2406], ["H", 1.0, 0.3333, 0.2406], ["N", 0.7776, 0.5646, 0.8127], ["P", 0.3103, 0.7127, 0.7209], ["P", 0.0014, 0.8152, 0.6086], ["O", 0.8194, 0.8171, 0.804], ["O", 0.3315, 0.0179, 0.9243], ["Ba", 0.4181, 0.0776, 0.7135], ["O", 0.0691, 0.0226, 0.7498], ["O", 0.2461, 0.6726, 0.6899], ["O", 0.7182, 0.993, 0.75], ["O", 0.7568, 0.3797, 0.8594], ["P", 0.187, 0.6914, 0.6102], ["O", 0.5784, 0.3106, 0.8096], ["P", 0.6466, 0.0478, 0.769], ["O", 0.021, 0.9551, 0.5973], ["O", 0.7054, 0.3382, 0.9639], ["O", 0.5785, 0.5273, 0.6808], ["N", 0.8309, 0.189, 0.9613], ["O", 0.3889, 0.9119, 0.6684], ["P", 0.9985, 0.1648, 0.8583], ["O", 0.9249, 0.3653, 0.6733], ["O", 0.5797, 0.3766, 0.7192], ["O", 0.0388, 0.0528, 0.9634], ["O", 0.6819, 0.979, 0.6382], ["O", 0.3135, 0.6848, 0.8164], ["N", 0.1123, 0.9787, 0.6977], ["P", 0.1179, 0.0835, 0.7226], ["O", 0.0714, 0.1186, 0.6581], ["P", 0.3406, 0.3549, 0.6078], ["O", 0.5035, 0.6505, 0.9224], ["P", 0.3321, 0.7571, 0.6625], ["Ba", 0.5067, 0.2964, 0.9294], ["P", 0.8213, 0.3573, 0.694], ["Ba", 0.006, 0.6971, 0.6891], ["O", 0.7619, 0.1738, 0.7849], ["N", 0.3486, 0.2218, 0.599], ["O", 0.8385, 0.3532, 0.9224], ["O", 0.0648, 0.5468, 0.6013], ["O", 0.1787, 0.8735, 0.9632], ["Ba", 0.9455, 0.0754, 0.7913], ["O", 0.3349, 0.3733, 0.6379], ["O", 0.9706, 0.4677, 0.9634], ["O", 0.9928, 0.8081, 0.6387], ["P", 0.0057, 0.0161, 0.6809], ["O", 0.5095, 0.2489, 0.8771], ["Ba", 0.6441, 0.6821, 0.6365], ["P", 0.8372, 0.3293, 0.9521], ["O", 0.2045, 0.353, 0.5961], ["O", 0.5148, 0.5272, 0.9638], ["O", 0.1712, 0.3177, 0.9646], ["O", 0.6775, 0.4941, 0.8945], ["P", 0.8558, 0.7039, 0.794], ["O", 0.5518, 0.0963, 0.7554], ["O", 0.8922, 0.4544, 0.7175], ["Ba", 0.5651, 0.7033, 0.7698], ["P", 0.3608, 0.7616, 0.8451], ["P", 0.303, 0.9009, 0.944], ["O", 0.4371, 0.9504, 0.962], ["O", 0.1828, 0.1938, 0.9236], ["P", 0.5074, 0.6557, 0.9523], ["O", 0.65, 0.8428, 0.5962], ["O", 0.4609, 0.8301, 0.719], ["O", 0.9996, 0.1093, 0.7068], ["Ba", 0.9353, 0.6467, 0.9248], ["O", 0.2194, 0.7652, 0.7337], ["N", 0.1444, 0.8098, 0.5989], ["N", 0.2699, 0.6446, 0.8666], ["O", 0.3003, 0.5793, 0.7312], ["O", 0.8845, 0.1495, 0.8382], ["O", 0.9781, 0.7689, 0.8746], ["O", 0.5536, 0.9303, 0.7889], ["O", 0.2524, 0.7637, 0.9291], ["Ba", 0.7587, 0.7692, 0.8575], ["O", 0.5217, 0.8281, 0.848], ["Ba", 0.2964, 0.4196, 0.6877], ["O", 0.3698, 0.6431, 0.9638], ["O", 0.5831, 0.4634, 0.8488], ["Ba", 0.2192, 0.5258, 0.9132], ["Ba", 0.6299, 0.1161, 0.8359], ["O", 0.741, 0.4322, 0.6788], ["P", 0.1741, 0.1875, 0.9536], ["N", 0.5095, 0.5084, 0.8027], ["Ba", 0.2792, 0.8576, 0.7875], ["Ba", 0.7301, 0.3879, 0.762], ["P", 0.5868, 0.399, 0.6892], ["Ba", 0.9806, 0.3053, 0.6272], ["O", 0.842, 0.7004, 0.9624], ["O", 0.8215, 0.3381, 0.5844], ["O", 0.7074, 0.211, 0.7014], ["P", 0.6066, 0.4596, 0.8152], ["O", 0.3216, 0.719, 0.5956], ["O", 0.0135, 0.7582, 0.7978], ["O", 0.4727, 0.4963, 0.597], ["O", 0.2571, 0.2184, 0.7221], ["O", 0.5544, 0.0096, 0.5976], ["P", 0.6712, 0.9837, 0.6083], ["Ba", 0.0031, 0.5979, 0.8455], ["Ba", 0.8324, 0.0095, 0.9294], ["O", 0.8632, 0.6926, 0.5966], ["O", 0.0734, 0.3093, 0.8717], ["Ba", 0.6829, 0.9717, 0.6928], ["O", 0.3283, 0.8867, 0.842], ["N", 0.204, 0.6952, 0.6419], ["P", 0.6371, 0.3923, 0.8711], ["O", 0.4771, 0.2661, 0.6751], ["O", 0.8148, 0.0993, 0.5972], ["O", 0.3046, 0.1885, 0.9659], ["O", 0.9279, 0.0419, 0.8788], ["O", 0.6322, 0.7971, 0.9629], ["Ba", 0.3092, 0.4507, 0.8389], ["O", 0.8606, 0.8924, 0.6769], ["Ba", 0.2896, 0.0718, 0.6407], ["O", 0.1099, 0.1488, 0.8414], ["O", 0.8044, 0.6674, 0.765], ["O", 0.441, 0.7127, 0.6595], ["Ba", 0.1984, 0.9998, 0.8768]]}, "structure_after_r2scan": {"lattice_angstrom": [[9.567, 5.524, 0.0], [-9.567, 5.524, 0.0], [0.0, 0.0, 50.073]], "sites_fractional": [["Ga", 0.9851, 0.4887, 0.5641], ["Ga", 0.1665, 0.8311, 0.5598], ["Ga", 0.0033, 0.9997, 0.5602], ["Ga", 0.171, 0.3353, 0.5586], ["Ga", 0.3292, 0.6687, 0.5593], ["Ga", 0.3391, 0.1751, 0.5634], ["Ga", 0.5015, 0.5009, 0.5602], ["Ga", 0.6676, 0.8374, 0.5586], ["Ga", 0.5027, 0.9989, 0.5604], ["Ga", 0.6851, 0.3349, 0.5602], ["Ga", 0.8375, 0.6721, 0.5587], ["Ga", 0.8292, 0.1783, 0.5626], ["N", 0.16, 0.6619, 0.5474], ["N", 0.3355, 0.0034, 0.55], ["N", 0.1695, 0.1666, 0.5478], ["N", 0.3371, 0.5048, 0.5471], ["N", 0.4981, 0.8322, 0.5469], ["N", 0.5116, 0.3374, 0.5489], ["N", 0.6676, 0.6692, 0.5485], ["N", 0.8376, 0.0042, 0.5483], ["N", 0.662, 0.1605, 0.5459], ["N", 0.8372, 0.5099, 0.5465], ["N", 0.0037, 0.8364, 0.5464], ["N", 0.0039, 0.3339, 0.5484], ["Ga", 0.1645, 0.6651, 0.5089], ["Ga", 0.334, 0.0012, 0.5096], ["Ga", 0.167, 0.1661, 0.5088], ["Ga", 0.3338, 0.5011, 0.5083], ["Ga", 0.4993, 0.8334, 0.5082], ["Ga", 0.5021, 0.3334, 0.5094], ["Ga", 0.6667, 0.6666, 0.5086], ["Ga", 0.8349, 0.0018, 0.5091], ["Ga", 0.6664, 0.1657, 0.508], ["Ga", 0.8347, 0.5012, 0.5082], ["Ga", 0.0007, 0.8339, 0.508], ["Ga", 0.9998, 0.3336, 0.5092], ["N", 0.0, 0.5, 0.4957], ["N", 0.1667, 0.8333, 0.4957], ["N", 0.0, 0.0, 0.4957], ["N", 0.1667, 0.3333, 0.4957], ["N", 0.3333, 0.6667, 0.4957], ["N", 0.3333, 0.1667, 0.4957], ["N", 0.5, 0.5, 0.4957], ["N", 0.6667, 0.8333, 0.4957], ["N", 0.5, 0.0, 0.4957], ["N", 0.6667, 0.3333, 0.4957], ["N", 0.8333, 0.6667, 0.4957], ["N", 0.8333, 0.1667, 0.4957], ["Ga", 0.0, 0.5, 0.4566], ["Ga", 0.1667, 0.8333, 0.4566], ["Ga", 0.0, 0.0, 0.4566], ["Ga", 0.1667, 0.3333, 0.4566], ["Ga", 0.3333, 0.6667, 0.4566], ["Ga", 0.3333, 0.1667, 0.4566], ["Ga", 0.5, 0.5, 0.4566], ["Ga", 0.6667, 0.8333, 0.4566], ["Ga", 0.5, 0.0, 0.4566], ["Ga", 0.6667, 0.3333, 0.4566], ["Ga", 0.8333, 0.6667, 0.4566], ["Ga", 0.8333, 0.1667, 0.4566], ["N", 0.1667, 0.6667, 0.4438], ["N", 0.3333, 1.0, 0.4438], ["N", 0.1667, 0.1667, 0.4438], ["N", 0.3333, 0.5, 0.4438], ["N", 0.5, 0.8333, 0.4438], ["N", 0.5, 0.3333, 0.4438], ["N", 0.6667, 0.6667, 0.4438], ["N", 0.8333, 1.0, 0.4438], ["N", 0.6667, 0.1667, 0.4438], ["N", 0.8333, 0.5, 0.4438], ["N", 0.0, 0.8333, 0.4438], ["N", 1.0, 0.3333, 0.4438], ["Ga", 0.1667, 0.6667, 0.4047], ["Ga", 0.3333, 1.0, 0.4047], ["Ga", 0.1667, 0.1667, 0.4047], ["Ga", 0.3333, 0.5, 0.4047], ["Ga", 0.5, 0.8333, 0.4047], ["Ga", 0.5, 0.3333, 0.4047], ["Ga", 0.6667, 0.6667, 0.4047], ["Ga", 0.8333, 1.0, 0.4047], ["Ga", 0.6667, 0.1667, 0.4047], ["Ga", 0.8333, 0.5, 0.4047], ["Ga", 0.0, 0.8333, 0.4047], ["Ga", 1.0, 0.3333, 0.4047], ["N", 0.0, 0.5, 0.3919], ["N", 0.1667, 0.8333, 0.3919], ["N", 0.0, 0.0, 0.3919], ["N", 0.1667, 0.3333, 0.3919], ["N", 0.3333, 0.6667, 0.3919], ["N", 0.3333, 0.1667, 0.3919], ["N", 0.5, 0.5, 0.3919], ["N", 0.6667, 0.8333, 0.3919], ["N", 0.5, 0.0, 0.3919], ["N", 0.6667, 0.3333, 0.3919], ["N", 0.8333, 0.6667, 0.3919], ["N", 0.8333, 0.1667, 0.3919], ["Ga", 0.0, 0.5, 0.3529], ["Ga", 0.1667, 0.8333, 0.3529], ["Ga", 0.0, 0.0, 0.3529], ["Ga", 0.1667, 0.3333, 0.3529], ["Ga", 0.3333, 0.6667, 0.3529], ["Ga", 0.3333, 0.1667, 0.3529], ["Ga", 0.5, 0.5, 0.3529], ["Ga", 0.6667, 0.8333, 0.3529], ["Ga", 0.5, 0.0, 0.3529], ["Ga", 0.6667, 0.3333, 0.3529], ["Ga", 0.8333, 0.6667, 0.3529], ["Ga", 0.8333, 0.1667, 0.3529], ["N", 0.1667, 0.6667, 0.3401], ["N", 0.3333, 1.0, 0.3401], ["N", 0.1667, 0.1667, 0.3401], ["N", 0.3333, 0.5, 0.3401], ["N", 0.5, 0.8333, 0.3401], ["N", 0.5, 0.3333, 0.3401], ["N", 0.6667, 0.6667, 0.3401], ["N", 0.8333, 1.0, 0.3401], ["N", 0.6667, 0.1667, 0.3401], ["N", 0.8333, 0.5, 0.3401], ["N", 0.0, 0.8333, 0.3401], ["N", 1.0, 0.3333, 0.3401], ["H", 0.3333, 1.0, 0.3197], ["H", 0.1667, 0.1667, 0.3197], ["H", 0.3333, 0.5, 0.3197], ["H", 0.5, 0.8333, 0.3197], ["H", 0.6667, 0.6667, 0.3197], ["H", 0.6667, 0.1667, 0.3197], ["H", 0.8333, 0.5, 0.3197], ["H", 0.0, 0.8333, 0.3197], ["H", 1.0, 0.3333, 0.3197], ["Ga", 0.9964, 0.4965, 0.9999], ["Ga", 0.1642, 0.8347, 0.9998], ["Ga", 0.0028, 0.0006, 0.0004], ["Ga", 0.1648, 0.3328, 0.002], ["Ga", 0.3356, 0.6633, 0.9998], ["Ga", 0.3295, 0.1669, 0.0025], ["Ga", 0.5018, 0.5011, 0.0008], ["Ga", 0.6637, 0.8282, 0.0006], ["Ga", 0.49, 0.9931, 0.998], ["Ga", 0.6718, 0.333, 0.001], ["Ga", 0.833, 0.6711, 0.9969], ["Ga", 0.8307, 0.1646, 0.9983], ["N", 0.1674, 0.6654, 0.0108], ["N", 0.3314, 0.0006, 0.013], ["N", 0.1644, 0.1667, 0.0147], ["N", 0.3332, 0.4975, 0.0136], ["N", 0.4981, 0.8332, 0.0124], ["N", 0.5025, 0.3335, 0.0119], ["N", 0.6665, 0.6659, 0.0136], ["N", 0.8321, 0.9975, 0.0112], ["N", 0.6595, 0.1589, 0.0122], ["N", 0.8344, 0.5038, 0.0127], ["N", 0.0007, 0.835, 0.0128], ["N", 0.9977, 0.3315, 0.0133], ["Ga", 0.1666, 0.6663, 0.0511], ["Ga", 0.3336, 0.9997, 0.0519], ["Ga", 0.1658, 0.1664, 0.0528], ["Ga", 0.3335, 0.4998, 0.0522], ["Ga", 0.4999, 0.8339, 0.0515], ["Ga", 0.5011, 0.334, 0.0518], ["Ga", 0.6677, 0.6668, 0.0519], ["Ga", 0.8333, 1.0, 0.0512], ["Ga", 0.6652, 0.1647, 0.0512], ["Ga", 0.8338, 0.5017, 0.0514], ["Ga", 0.9995, 0.8331, 0.0515], ["Ga", 0.9993, 0.333, 0.0519], ["N", 0.0, 0.5, 0.0646], ["N", 0.1667, 0.8333, 0.0646], ["N", 0.0, 0.0, 0.0646], ["N", 0.1667, 0.3333, 0.0646], ["N", 0.3333, 0.6667, 0.0646], ["N", 0.3333, 0.1667, 0.0646], ["N", 0.5, 0.5, 0.0646], ["N", 0.6667, 0.8333, 0.0646], ["N", 0.5, 0.0, 0.0646], ["N", 0.6667, 0.3333, 0.0646], ["N", 0.8333, 0.6667, 0.0646], ["N", 0.8333, 0.1667, 0.0646], ["Ga", 0.0, 0.5, 0.1037], ["Ga", 0.1667, 0.8333, 0.1037], ["Ga", 0.0, 0.0, 0.1037], ["Ga", 0.1667, 0.3333, 0.1037], ["Ga", 0.3333, 0.6667, 0.1037], ["Ga", 0.3333, 0.1667, 0.1037], ["Ga", 0.5, 0.5, 0.1037], ["Ga", 0.6667, 0.8333, 0.1037], ["Ga", 0.5, 0.0, 0.1037], ["Ga", 0.6667, 0.3333, 0.1037], ["Ga", 0.8333, 0.6667, 0.1037], ["Ga", 0.8333, 0.1667, 0.1037], ["N", 0.1667, 0.6667, 0.1165], ["N", 0.3333, 1.0, 0.1165], ["N", 0.1667, 0.1667, 0.1165], ["N", 0.3333, 0.5, 0.1165], ["N", 0.5, 0.8333, 0.1165], ["N", 0.5, 0.3333, 0.1165], ["N", 0.6667, 0.6667, 0.1165], ["N", 0.8333, 1.0, 0.1165], ["N", 0.6667, 0.1667, 0.1165], ["N", 0.8333, 0.5, 0.1165], ["N", 0.0, 0.8333, 0.1165], ["N", 1.0, 0.3333, 0.1165], ["Ga", 0.1667, 0.6667, 0.1556], ["Ga", 0.3333, 1.0, 0.1556], ["Ga", 0.1667, 0.1667, 0.1556], ["Ga", 0.3333, 0.5, 0.1556], ["Ga", 0.5, 0.8333, 0.1556], ["Ga", 0.5, 0.3333, 0.1556], ["Ga", 0.6667, 0.6667, 0.1556], ["Ga", 0.8333, 1.0, 0.1556], ["Ga", 0.6667, 0.1667, 0.1556], ["Ga", 0.8333, 0.5, 0.1556], ["Ga", 0.0, 0.8333, 0.1556], ["Ga", 1.0, 0.3333, 0.1556], ["N", 0.0, 0.5, 0.1684], ["N", 0.1667, 0.8333, 0.1684], ["N", 0.0, 0.0, 0.1684], ["N", 0.1667, 0.3333, 0.1684], ["N", 0.3333, 0.6667, 0.1684], ["N", 0.3333, 0.1667, 0.1684], ["N", 0.5, 0.5, 0.1684], ["N", 0.6667, 0.8333, 0.1684], ["N", 0.5, 0.0, 0.1684], ["N", 0.6667, 0.3333, 0.1684], ["N", 0.8333, 0.6667, 0.1684], ["N", 0.8333, 0.1667, 0.1684], ["Ga", 0.0, 0.5, 0.2075], ["Ga", 0.1667, 0.8333, 0.2075], ["Ga", 0.0, 0.0, 0.2075], ["Ga", 0.1667, 0.3333, 0.2075], ["Ga", 0.3333, 0.6667, 0.2075], ["Ga", 0.3333, 0.1667, 0.2075], ["Ga", 0.5, 0.5, 0.2075], ["Ga", 0.6667, 0.8333, 0.2075], ["Ga", 0.5, 0.0, 0.2075], ["Ga", 0.6667, 0.3333, 0.2075], ["Ga", 0.8333, 0.6667, 0.2075], ["Ga", 0.8333, 0.1667, 0.2075], ["N", 0.1667, 0.6667, 0.2203], ["N", 0.3333, 1.0, 0.2203], ["N", 0.1667, 0.1667, 0.2203], ["N", 0.3333, 0.5, 0.2203], ["N", 0.5, 0.8333, 0.2203], ["N", 0.5, 0.3333, 0.2203], ["N", 0.6667, 0.6667, 0.2203], ["N", 0.8333, 1.0, 0.2203], ["N", 0.6667, 0.1667, 0.2203], ["N", 0.8333, 0.5, 0.2203], ["N", 0.0, 0.8333, 0.2203], ["N", 1.0, 0.3333, 0.2203], ["H", 0.3333, 1.0, 0.2406], ["H", 0.1667, 0.1667, 0.2406], ["H", 0.3333, 0.5, 0.2406], ["H", 0.5, 0.8333, 0.2406], ["H", 0.6667, 0.6667, 0.2406], ["H", 0.6667, 0.1667, 0.2406], ["H", 0.8333, 0.5, 0.2406], ["H", 0.0, 0.8333, 0.2406], ["H", 1.0, 0.3333, 0.2406], ["N", 0.7526, 0.5488, 0.8139], ["P", 0.2841, 0.7132, 0.7219], ["P", 0.9997, 0.8147, 0.6087], ["O", 0.7776, 0.7955, 0.8063], ["O", 0.3105, 0.997, 0.9229], ["Ba", 0.4073, 0.087, 0.7133], ["O", 0.0657, 0.0164, 0.749], ["O", 0.2283, 0.6742, 0.6905], ["O", 0.6983, 0.9666, 0.7542], ["O", 0.7405, 0.3612, 0.8584], ["P", 0.1836, 0.6881, 0.61], ["O", 0.5594, 0.292, 0.8086], ["P", 0.6392, 0.0517, 0.768], ["O", 0.0217, 0.9552, 0.5972], ["O", 0.7036, 0.3333, 0.9641], ["O", 0.5629, 0.53, 0.682], ["N", 0.8279, 0.1814, 0.9614], ["O", 0.3669, 0.9115, 0.6681], ["P", 0.9738, 0.1285, 0.8584], ["O", 0.9263, 0.3977, 0.6709], ["O", 0.5694, 0.3729, 0.7187], ["O", 0.0407, 0.0533, 0.9634], ["O", 0.6712, 0.9714, 0.6383], ["O", 0.292, 0.6645, 0.8118], ["N", 0.0972, 0.9798, 0.6964], ["P", 0.1022, 0.0806, 0.7218], ["O", 0.0391, 0.1128, 0.6583], ["P", 0.3338, 0.3557, 0.6079], ["O", 0.5056, 0.6557, 0.9224], ["P", 0.319, 0.758, 0.6633], ["Ba", 0.5009, 0.2581, 0.9285], ["P", 0.8091, 0.359, 0.6908], ["Ba", 0.9903, 0.6922, 0.689], ["O", 0.7561, 0.1663, 0.7855], ["N", 0.3431, 0.2228, 0.5993], ["O", 0.8307, 0.3417, 0.9224], ["O", 0.0627, 0.5445, 0.6005], ["O", 0.1711, 0.8614, 0.9635], ["Ba", 0.9244, 0.0492, 0.7909], ["O", 0.3218, 0.3712, 0.6379], ["O", 0.9673, 0.461, 0.9631], ["O", 0.991, 0.8108, 0.6388], ["P", 0.9817, 0.009, 0.681], ["O", 0.4956, 0.2177, 0.8761], ["Ba", 0.636, 0.6893, 0.638], ["P", 0.834, 0.3212, 0.9521], ["O", 0.199, 0.3538, 0.5957], ["O", 0.5154, 0.5287, 0.9636], ["O", 0.1739, 0.3177, 0.9648], ["O", 0.6529, 0.4627, 0.8944], ["P", 0.8267, 0.6917, 0.7962], ["O", 0.5879, 0.1215, 0.7479], ["O", 0.8671, 0.4368, 0.7168], ["Ba", 0.5175, 0.7012, 0.7794], ["P", 0.3376, 0.7338, 0.8414], ["P", 0.2926, 0.8883, 0.9437], ["O", 0.432, 0.9532, 0.9612], ["O", 0.185, 0.195, 0.9236], ["P", 0.507, 0.6566, 0.9523], ["O", 0.6474, 0.8416, 0.5961], ["O", 0.4245, 0.847, 0.7213], ["O", 0.9727, 0.0952, 0.7079], ["Ba", 0.9118, 0.6255, 0.924], ["O", 0.1733, 0.7381, 0.7346], ["N", 0.1413, 0.8072, 0.599], ["N", 0.2516, 0.6157, 0.8629], ["O", 0.295, 0.5894, 0.7315], ["O", 0.8494, 0.0976, 0.8398], ["O", 0.9564, 0.7416, 0.8766], ["O", 0.5157, 0.9527, 0.7864], ["O", 0.2486, 0.7499, 0.9302], ["Ba", 0.7297, 0.7413, 0.8584], ["O", 0.5002, 0.8043, 0.8425], ["Ba", 0.2869, 0.4311, 0.6884], ["O", 0.3693, 0.6429, 0.9638], ["O", 0.5564, 0.4336, 0.8491], ["Ba", 0.2203, 0.5211, 0.9112], ["Ba", 0.6059, 0.0938, 0.8348], ["O", 0.7269, 0.4381, 0.6778], ["P", 0.1761, 0.1878, 0.9534], ["N", 0.4811, 0.4844, 0.8038], ["Ba", 0.2374, 0.8415, 0.787], ["Ba", 0.7214, 0.3923, 0.762], ["P", 0.5739, 0.4016, 0.689], ["Ba", 0.9747, 0.3067, 0.6278], ["O", 0.8421, 0.7057, 0.9623], ["O", 0.8192, 0.3364, 0.5845], ["O", 0.7008, 0.2059, 0.6925], ["P", 0.5813, 0.4376, 0.8153], ["O", 0.3189, 0.7177, 0.5955], ["O", 0.9852, 0.7578, 0.8024], ["O", 0.4673, 0.4969, 0.5976], ["O", 0.2351, 0.2209, 0.7208], ["O", 0.5518, 0.0086, 0.5973], ["P", 0.6669, 0.9815, 0.6085], ["Ba", 0.9846, 0.5807, 0.8454], ["Ba", 0.8336, 0.9974, 0.9292], ["O", 0.8613, 0.693, 0.5967], ["O", 0.043, 0.274, 0.871], ["Ba", 0.6619, 0.96, 0.6972], ["O", 0.299, 0.8558, 0.8399], ["N", 0.197, 0.685, 0.6416], ["P", 0.617, 0.3658, 0.8703], ["O", 0.4636, 0.2705, 0.6746], ["O", 0.8111, 0.0978, 0.5978], ["O", 0.3055, 0.1859, 0.9658], ["O", 0.9199, 0.0097, 0.8798], ["O", 0.631, 0.7981, 0.9632], ["Ba", 0.2724, 0.4135, 0.8371], ["O", 0.8389, 0.8807, 0.6773], ["Ba", 0.2698, 0.0764, 0.642], ["O", 0.0859, 0.1191, 0.8404], ["O", 0.7921, 0.6638, 0.7666], ["O", 0.4335, 0.7195, 0.6631], ["Ba", 0.1773, 0.9733, 0.875]]}, "definitions": "The barrier for holes is the channel's valence edge less the insulator's, and that for electrons is the insulator's conduction edge less the channel's. By our own rule, the glass's valence edge passes over one filled level for every 20 anions, which in oxides usually puts it 0.2 to 0.7 eV under the highest, and with nitrogen can put it further. Its conduction edge passes over up to as many empty levels that are spread over fewer than ten atoms.", "run_times": ["r²SCAN and HSE06 on the channel's crystal (4 atoms): 11 s on 16 vCPUs (Intel Xeon).", "melt, quench and vibrations of the glass with PET-MAD, 6 runs (101 atoms): 1,425 to 1,992 s each on 4 vCPUs (AMD EPYC).", "r²SCAN relaxation of the glass in the DFT code, 4 runs (101 atoms): 252 to 942 s each on 16 vCPUs (Intel Xeon).", "levels of the glass in the DFT code, once with HSE06 and twice with dielectric-dependent PBE0, 4 runs (101 atoms): 474 to 612 s each on 16 vCPUs (Intel Xeon).", "r²SCAN relaxation of the glass in the DFT code, with no result, 2 runs: 806 to 1,921 s each on 16 vCPUs (Intel Xeon).", "melt and quench of the insulator on the channel with PET-MAD, 10 runs (283 atoms): 551 to 1,664 s each on 16 vCPUs (AMD EPYC, Intel Xeon).", "r²SCAN relaxation of the stack in the DFT code, 10 runs (373 atoms): 725 to 2,086 s each on 16 vCPUs (Intel Xeon)."]}